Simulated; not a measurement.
{"formula": "BiIn2Se4I", "space_group": "Pnma", "property": "electric field gradients and quadrupole couplings", "method": {"name": "r²SCAN+rVV10", "program": "dft", "known_error": "In our tests on 74 crystals, 83 quadrupole couplings of various elements lay typically 10% from the measured ones, and within 25% four times in five, though small ones can be far off."}, "notes": ["The gradients are for atoms at rest. Vzz is the tensor's principal value of largest size. A coupling is the size of eQVzz/h, for the isotope's tabulated quadrupole moment Q (Stone, IAEA, INDC(NDS)-0833, 2021, and for Bi arXiv:2503.19488). A site's number counts its element's sites in the structure's order. The gradients are calculated with harder PAW data than usual, which can change the gradients at elements other than Bi by about a tenth.", "Spin–orbit coupling is left out, which can move the gradients at and beside Bi, In and I. In our tests it moved some heavy elements' by next to nothing, and Bi's in Bi₂Se₃ by over half.", "The remaining notes are on the crystal's structure and ground state.", "Without spin–orbit coupling, the gap in r²SCAN+rVV10 of a compound of Pb, Bi or Po can be far wider than the real one, as it is in PbTe and Bi₂Te₃.", "With spin–orbit coupling a gap in r²SCAN+rVV10 is usually too narrow, so it needn't be nearer the real one than the gap without."], "caution": "Some of these results are doubtful; see the notes after them.", "values": {"sites": {"Bi": {"Vzz_1e21_V_per_m2": -21.8, "asymmetry": 0.13, "Vzz_axis": "at 24° to its shortest bond (to Se)", "isotope": "209Bi", "quadrupole_coupling_size_MHz": 222, "highest_NQR_line_MHz": 37.0}, "In1": {"Vzz_1e21_V_per_m2": -6.62, "asymmetry": 0.81, "isotope": "115In", "quadrupole_coupling_size_MHz": 124, "highest_NQR_line_MHz": 19.5}, "In2": {"Vzz_1e21_V_per_m2": 3.84, "asymmetry": 0.91, "isotope": "115In", "quadrupole_coupling_size_MHz": 71.6, "highest_NQR_line_MHz": 11.1}, "Se1": {"Vzz_1e21_V_per_m2": 13.3, "asymmetry": 0.24}, "Se2": {"Vzz_1e21_V_per_m2": -8.43, "asymmetry": 0.73}, "Se3": {"Vzz_1e21_V_per_m2": -9.55, "asymmetry": 0.17}, "Se4": {"Vzz_1e21_V_per_m2": -8.75, "asymmetry": 0.76}, "I": {"Vzz_1e21_V_per_m2": 54.9, "asymmetry": 0.27, "isotope": "127I", "quadrupole_coupling_size_MHz": 913, "highest_NQR_line_MHz": 270}}}, "structure": {"cell": {"a": 13.706, "b": 4.102, "c": 16.82}, "sites": [["Bi", "4c", 0.0392, 0.25, 0.1116], ["In", "4c", 0.243, 0.25, 0.4981], ["In", "4c", 0.3929, 0.25, 0.8624], ["Se", "4c", 0.1074, 0.25, 0.9601], ["Se", "4c", 0.2204, 0.25, 0.3348], ["Se", "4c", 0.3236, 0.25, 0.6426], ["Se", "4c", 0.3854, 0.25, 0.0176], ["I", "4c", 0.0625, 0.25, 0.7226]], "relaxed_in": "r²SCAN+rVV10", "starting_structure": "a calculated one from the Materials Project"}, "ground_state": {"method": "r²SCAN+rVV10", "program": "dft", "energy_above_hull_meV_per_atom": 0, "magnetic_order": "none"}, "notes_on_the_results": {"notes": ["Among the atoms of Bi, Vzz lies along 2 different directions.", "By Löwdin's projections, Bi's p orbital along the axis of Vzz holds 0.82 electrons, and the two across it 0.76 each on average. These counts move charge from anions to cations, so they compare only between sites with like neighbours, and to about 0.03 electron. In our tests an imbalance of under 0.2 electron followed the gradient poorly.", "Where the asymmetry is near 1, Vzz's sign and axis say little.", "The remaining notes are on the crystal's structure and ground state.", "The ground state's band edges weren't searched for again with spin–orbit coupling, so its gap with that may be too wide."]}, "run_times": {"this_property": ["r²SCAN+rVV10 single point with electric field gradients (32 atoms, 60 k-points, 800 eV cutoff): 2.4 min on 16 vCPUs (Intel Xeon).", "r²SCAN+rVV10 single point (32 atoms, 60 k-points): 31 s on 16 vCPUs (AMD EPYC).", "Together these used 47 vCPU-minutes."]}}